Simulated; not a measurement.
{"formula": "BaB2Se4", "space_group": "I4/m", "property": "band gap under pressure", "method": {"name": "r²SCAN, from cells of slightly less and more volume with the shape and atoms relaxed, at 0 K", "program": "dft", "known_error": "In our tests of r²SCAN on nine mostly stiff crystals without moments, the gap's dE/d ln V was on average 1.0 eV from the measured one and its dE/dP 7 meV per GPa, though a soft crystal's error per GPa can be many times that."}, "notes": ["The remaining notes are on the crystal's structure and ground state.", "The crystal lies 56 meV per atom above another structure of this formula, one built by analogy with a form of BaB₂S₄, in space group Cc.", "The gap in r²SCAN is typically 20 to 30% too narrow, by our tests."], "caution": "Some of these results are doubtful; see the notes after them.", "values": {"gap_slope_with_pressure_meV_per_GPa": -31.6, "gap_slope_with_log_volume_eV": 0.84, "least_direct_gap_slope_with_log_volume_eV": 1.35, "hydrostatic_bulk_modulus_GPa": 26.7}, "structure": {"cell": {"a": 7.888, "c": 5.415}, "sites": [["Ba", "2a", 0, 0, 0], ["B", "4d", 0, 0.5, 0.25], ["Se", "8h", 0.1647, 0.3882, 0]], "relaxed_in": "r²SCAN", "starting_structure": "a calculated one from the Alexandria database"}, "ground_state": {"method": "r²SCAN", "program": "dft", "energy_above_hull_meV_per_atom": 56, "band_gap_eV": 2.61, "magnetic_order": "none"}, "notes_on_the_results": {"notes": ["With 2% less and more volume (steps of 0.02 in ln V), and the shape and atoms relaxed, the pressure changes by +0.56 and −0.51 GPa, which is a bulk modulus of 26.7 GPa. Each 1% of volume changes a by 0.38% and c by 0.24%.", "The r²SCAN gap changes by −18 meV when squeezed and by +16 meV when stretched, so dE/d ln V is 0.84 eV and dE/dP is −31.6 meV per GPa.", "The least direct gap changes by −29 meV when squeezed and by +25 meV when stretched, so its dE/d ln V is 1.35 eV and its dE/dP is −50.8 meV per GPa.", "A slope of under 1 eV in the volume is within the method's error, so even its sign is unsure."]}, "run_times": {"this_property": ["r²SCAN relaxation in a fixed cell, 5 runs (7 atoms, 256 k-points): from 7 s (1 step) to 13 s (4 steps) on 16 vCPUs (Intel Xeon), summing to 43 s.", "r²SCAN single point with band energies, 3 runs (7 atoms, 48 k-points, bands at 41 k-points): 10 to 11 s each on 4 vCPUs (AMD EPYC), summing to 31 s.", "Together these used 14 vCPU-minutes."]}}